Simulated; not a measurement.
{"property": "core-level binding energies and their shifts (XPS)", "surface": "Ir(111), with a quarter layer of O in fcc hollows (2×2)", "species": "SiCl4 (silicon tetrachloride), adsorbed whole. 1 of its Cl is bonded to 1 Ir of the surface.", "structure_from": "r²SCAN+rVV10 in our DFT code relaxed it, after a search with a learned potential. It's the lowest structure found in which the adsorbate stays whole, but the search also met a lower product of a reaction. In that functional it lies at -0.68 eV from the clean slab and the free adsorbate.", "series": ["Core levels after adsorption of the chlorosilanes on Ir(111), with a quarter layer of O in fcc hollows (2×2), changing the number of Cl", "Core levels after adsorption of the methylchlorosilanes on Ir(111), with a quarter layer of O in fcc hollows (2×2), changing the number of Cl", "Core levels after adsorption of the compounds SiX4 on Ir(111), with a quarter layer of O in fcc hollows (2×2), changing the ligands", "Core levels after adsorption of the compounds MCl4 on Ir(111), with a quarter layer of O in fcc hollows (2×2), changing the central atom M", "Core levels after adsorption of SiCl4 on metals with adsorbed O, changing the metal, with its usual cover of O"], "slab": "The slab was cut from the bulk crystal, with 4 atomic layers. The lowest 2 are held at the bulk's places. Here its cell has 64 Ir, 4 O, Si and 4 Cl in all, on 1.02 nm², which makes 0.98 of the added species per nm².", "definition": "A binding energy is the energy that takes one electron out of that atom's core shell, with the other electrons relaxed and the nuclei held, as in the main line of an X-ray photoelectron spectrum (XPS). It counts from the Fermi level. For a shift from a gas, the clean face's work function is added. A shift is this line less the other, so that a positive one is a higher binding energy. Its initial-state part is the change in the depth of the shell's Kohn–Sham level without a hole, and its final-state part is the rest, which is negative where the hole is better screened. Satellites, multiplets and vibrations are left out.", "method": "Plane-wave PAW DFT in VASP 6.6.1, in r²SCAN, RPBE and PBEsol, all on that one structure, with a cutoff of 450 eV, real-space projectors, Gaussian smearing of 0.15 eV, a shifted 3×3 mesh, and the Coulomb kernel cut off across the vacuum. The PAW files are Ir, O, Si_GW and Cl_GW. Each energy is the difference of two self-consistent total energies, with and without the hole (ΔSCF). The hole is spherical and has no spin, and the rest of the core is frozen. The runs have no spin. The electron goes to the Fermi level. Our own classical correction, for a charge and its mirror image with the calculated dipole, takes out the repulsion of the hole's periodic images. Charges are Bader's, from critic2, and count the hole's own. They're only a rough guide to a shift, since a hole makes its atom's basin swell, and the border between two atoms of one element moves easily. So a species' gain of Bader electrons overstates what the hole draws from the slab, most of all where its atom is bonded to the surface. A bond here is a distance within about 0.4 Å of the sum of two covalent radii.", "scale": "The calculation gives only differences, so each functional is made to match one measured line of each element, which no shift depends on: Si 2p3/2 at 107.1 eV in SiH4 gas (our estimate from the 107.3 eV that Ozaki et al., 2016 give for Si 2p, which we take for the doublet's centre); Cl 2p3/2 at 207.39 eV in HCl gas (as given by Beach, 1985); Ir 4f7/2 at 60.8 eV from the Fermi level in iridium (as given by the X-Ray Data Booklet).", "known_errors": "Our lab check was on faces of metals, clean and with atoms or small molecules. r²SCAN missed 19 measured shifts of the substrate's own top atoms by 0.07 eV on average, or 20% of their mean size (RPBE by 0.06 eV and PBEsol by 0.06 eV), and by 0.1 at most, and had the right sign in 15 of the 15 of 0.2 eV or more. It missed 34 binding energies by 0.20 eV on average, or 0.05% (RPBE by 0.26 eV and PBEsol by 0.27 eV), and by 0.7 at most. In a change of those from one species or surface to another it missed by 0.29 eV, or 23% of the changes' mean size. That met our own marks. It had no case like this one, with such a species on this sort of substrate, so these values' errors may be larger. On the molecules by which we chose the PAW files, r²SCAN's shifts differed on average from those of all-electron PySCF, whose whole core relaxes, by 0.18 eV for Si (7%; 6 molecules; 0.11 eV in the final-state part alone) and 0.09 eV for Cl (3%; 7 molecules; 0.03 eV in the final-state part alone). No all-electron calculation has tested the frozen core of Ir. In tests on Al, Cu or Ru, a line moved by 0.02 eV on average and 0.07 at most with the holes twice as far apart, at the same coverage (6 holes, in PBEsol); by 0.01 eV on average and 0.02 at most with a finer k-mesh (6 holes, in PBEsol); by 0.04 eV on average and 0.14 at most with a cutoff of 600 eV and exact projectors (6 holes, in r²SCAN). At the top of a tall species the holes' distance moved one by 0.11 eV. No thicker slab of a metal was tested. No shift of a surface species from a free molecule was checked against measurements, and such a one also has the error of the face's vacuum level. The lines are for this coverage, and include the field of the species in the other cells. In three PBEsol tests outside metals, a quarter of the coverage moved a line by 0.14 to 0.37 eV, or 14 to 27% of the species' change to the vacuum level. A line also depends on its structure: bonds 0.02 Å shorter moved one molecule's Hf 4f by 0.22 eV.", "substrate": {"about": "Its own lines are of a hole in a supercell of 64 atoms of the bulk crystal, at the slab's calculated lattice. The scales' crystals have lattices of their own, so even a pure metal's line can differ a little from the one that sets its scale.", "binding_energy_eV": {"Ir 4f7/2": {"r²SCAN": 60.81, "RPBE": 60.81, "PBEsol": 60.81}}, "clean_face's_work_function_eV": {"r²SCAN": 5.71, "RPBE": 5.47, "PBEsol": 5.73}, "work_function_with_the_species_in_r²SCAN_eV": 5.2}, "lines": [{"line": "Si 2p3/2", "atom": "Si1", "which_is": "Si in SiCl4, bonded to 4 Cl", "atoms_like_it_with_itself": 1, "bond_lengths_ang": {"Cl": [2.01, 2.01, 2.02, 2.07]}, "height_over_the_clean_face's_outermost_heavy_atom_ang": 2.8, "binding_energy_eV": {"r²SCAN": 103.26, "RPBE": 103.03, "PBEsol": 102.96}, "shifts": [{"from": "free SiCl4's Si bonded to 4 Cl", "eV": {"r²SCAN": -1.23, "RPBE": -1.41, "PBEsol": -1.29}, "initial-state_part_in_r²SCAN_eV": 0.74, "final-state_part_in_r²SCAN_eV": -1.97}], "in_r²SCAN": {"bader_charge_without_and_with_the_hole_e": [2.89, 2.08], "species'_gain_of_bader_electrons_with_the_hole": 0.64, "correction_for_the_hole's_images_already_included_eV": -0.07}}, {"line": "Cl 2p3/2", "atom": "Cl2", "which_is": "Cl in SiCl4, bonded to Si, and to Ir of the surface", "atoms_like_it_with_itself": 1, "bond_lengths_ang": {"Si": [2.07], "surface Ir": [2.7]}, "height_over_the_clean_face's_outermost_heavy_atom_ang": 1.5, "binding_energy_eV": {"r²SCAN": 199.8, "RPBE": 199.79, "PBEsol": 199.73}, "shifts": [{"from": "free SiCl4's Cl bonded to Si", "eV": {"r²SCAN": -1.21, "RPBE": -1.35, "PBEsol": -1.24}, "initial-state_part_in_r²SCAN_eV": 1.17, "final-state_part_in_r²SCAN_eV": -2.38}], "in_r²SCAN": {"bader_charge_without_and_with_the_hole_e": [-0.68, -0.07], "species'_gain_of_bader_electrons_with_the_hole": 0.36, "correction_for_the_hole's_images_already_included_eV": -0.09}}, {"line": "Cl 2p3/2", "atom": "Cl3", "which_is": "Cl in SiCl4, bonded to Si", "atoms_like_it_with_itself": 3, "bond_lengths_ang": {"Si": [2.01]}, "height_over_the_clean_face's_outermost_heavy_atom_ang": 2.6, "binding_energy_eV": {"r²SCAN": 200.12, "RPBE": 200.12, "PBEsol": 200.02}, "shifts": [{"from": "free SiCl4's Cl bonded to Si", "eV": {"r²SCAN": -0.88, "RPBE": -1.02, "PBEsol": -0.94}, "initial-state_part_in_r²SCAN_eV": 0.68, "final-state_part_in_r²SCAN_eV": -1.56}], "in_r²SCAN": {"bader_charge_without_and_with_the_hole_e": [-0.71, -0.02], "species'_gain_of_bader_electrons_with_the_hole": 0.39, "correction_for_the_hole's_images_already_included_eV": -0.16}}, {"line": "Ir 4f7/2", "atom": "Ir4", "which_is": "surface Ir bonded to 9 Ir, and to Cl of the species", "atoms_like_it_with_itself": 1, "bond_lengths_ang": {"Ir": "2.71 to 2.73", "species Cl": [2.7]}, "height_over_the_clean_face's_outermost_heavy_atom_ang": -1.2, "binding_energy_eV": {"r²SCAN": 60.21, "RPBE": 60.22, "PBEsol": 60.25}, "shifts": [{"from": "the substrate's own line", "eV": {"r²SCAN": -0.6, "RPBE": -0.59, "PBEsol": -0.56}, "initial-state_part_in_r²SCAN_eV": -0.58, "final-state_part_in_r²SCAN_eV": -0.02}], "in_r²SCAN": {"bader_charge_without_and_with_the_hole_e": [0.0, -0.15], "correction_for_the_hole's_images_already_included_eV": 0.0}}], "agreement_of_the_functionals": {"shifts_whose_sign_they_agree_on": 4, "shifts_whose_sign_they_disagree_on": 0, "their_mean_span": "0.12 eV, or 13% of the shifts' mean size"}, "clean_face's_top_atoms'_binding_energies_in_r²SCAN_eV": ["Ir bonded to O and 9 Ir, 1.2 Å deep: 60.71", "Ir bonded to 9 Ir, 1.3 Å deep: 60.08", "Ir bonded to 12 Ir, 3.4 Å deep: 60.88"], "structure": {"about": "In Å, with z along the outward normal. The atoms with lines are numbered, and the rest of the species and the slab's nearest atoms follow.", "cell_ang": [[10.844, 0.0, 0.0], [-5.422, 9.391, 0.0], [0.0, 0.0, 23.0]], "atoms": ["Si1 0.00 0.00 0.00", "Cl2 1.38 -0.75 -1.34", "Cl3 -0.12 2.00 -0.22", "Ir4 1.14 -0.62 -4.02", "Cl -1.77 -0.92 -0.27", "Cl 0.73 -0.45 1.83", "Ir 2.49 0.16 -6.24", "Ir 1.14 -2.18 -6.24", "Ir -0.21 0.16 -6.24", "Ir 2.44 1.78 -4.00", "Ir -0.29 -2.94 -4.00", "Ir -1.58 -0.70 -4.01", "Ir -0.15 1.78 -4.01", "Ir 3.86 -0.69 -4.01", "Ir 2.56 -2.94 -4.01", "O -1.57 0.95 -2.82", "O 3.84 0.95 -2.80", "O 1.14 -3.74 -2.80"]}, "run_times": ["the ground state of a slab in VASP, in PBEsol and then RPBE and then r²SCAN (73 atoms): 2,516 s on 16 vCPUs (AMD EPYC).", "a core hole of a slab in VASP, in PBEsol and then RPBE and then r²SCAN, 4 runs (73 atoms): 1,883 to 3,511 s each on 16 vCPUs (AMD EPYC, Intel Xeon)."]}